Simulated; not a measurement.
{"series": "recombinative desorption, as the cover of the other sites changes (reaction: Cl* + H* → HCl(g); crystal: Si₀.₇₅Ge₀.₂₅; face: (001)-2×1; strain: that of growth on Si; at neighbouring atoms of two dimers in one row (Si–Cl and Si–H))", "what_changes": "the cover of the other sites", "about": "These values are gathered from the members' own records, and the series may have further members that aren't given here. A pair of members is compared in the methods that have both. The methods disagree on it if two put it in opposite orders, each by more than any stated margin, and it's otherwise too close to tell if one is within that margin. Signs are counted likewise. A percentage is null where the mean size is within the margin. Agreement between methods doesn't show that they're right.", "quantities": [{"quantity": "the reaction energy, in eV", "methods_and_checks": ["Plane-wave PAW DFT on slabs in the DFT code, with no zero-point terms. A learned potential proposed the structures, r²SCAN+rVV10 converged them, and any other method is a single point on those. This sort of step missed our check against measurements. Against 6 measured barriers to the desorption of H₂ from Si, Ge and diamond, and of HCl and HBr from Ge, with zero-point terms added and the lowest of our mechanisms for each, r²SCAN+rVV10 was off by 0.33 eV on average (15% of their mean size), and too high in 4. On the same structures the error was 0.34 eV (15%) in HSE06-D3(BJ), 0.43 eV (19%) in rev-vdW-DF2, 0.49 eV (21%) in RPBE. Of 8 differences over 0.3 eV between those cases, r²SCAN+rVV10 had the right sign in 8, and was off by 0.63 eV (39%) on average. Most of the references rest on desorption peaks with an assumed prefactor, and are uncertain by about 15%. The largest misses, on diamond, are each for one mechanism. RPBE has no dispersion term, so can put a state that dispersion binds, as it does a large adsorbed molecule, far too high. The methods' agreement is therefore also counted without it."], "members": [{"member": "H", "r²SCAN+rVV10": 3.2, "HSE06-D3(BJ)": 3.2, "rev-vdW-DF2": 3.13, "RPBE": 2.78, "ωB97M-V": 3.56}, {"member": "none", "note": "Its own record lists a doubt.", "r²SCAN+rVV10": 2.65, "HSE06-D3(BJ)": 2.54, "rev-vdW-DF2": 2.4, "RPBE": 2.04}], "agreement": {"margin": 0.03, "all methods but RPBE": {"on_each_member's_sign": {"agree": 2, "disagree": 0}, "on_each_pair's_order": {"agree": 1, "disagree": 0}}, "all methods": {"on_each_member's_sign": {"agree": 2, "disagree": 0}, "on_each_pair's_order": {"agree": 1, "disagree": 0}}, "HSE06-D3(BJ) against r²SCAN+rVV10": {"on_each_member's_sign": {"agree": 2, "disagree": 0}, "on_each_pair's_order": {"agree": 1, "disagree": 0}, "mean_difference": -0.055, "mean_absolute_difference_as_percent_of_the_mean_size": 1.9, "mean_absolute_difference_in_changes_between_members_as_percent_of_their_mean_size": 20.0}, "rev-vdW-DF2 against r²SCAN+rVV10": {"on_each_member's_sign": {"agree": 2, "disagree": 0}, "on_each_pair's_order": {"agree": 1, "disagree": 0}, "mean_difference": -0.16, "mean_absolute_difference_as_percent_of_the_mean_size": 5.5, "mean_absolute_difference_in_changes_between_members_as_percent_of_their_mean_size": 32.7}, "RPBE against r²SCAN+rVV10": {"on_each_member's_sign": {"agree": 2, "disagree": 0}, "on_each_pair's_order": {"agree": 1, "disagree": 0}, "mean_difference": -0.515, "mean_absolute_difference_as_percent_of_the_mean_size": 17.6, "mean_absolute_difference_in_changes_between_members_as_percent_of_their_mean_size": 34.5}}}]}